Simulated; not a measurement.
{"formula": "Hg3In4Cl4", "space_group": "Amm2", "property": "refractive index and optical absorption", "method": {"name": "r²SCAN+rVV10 by independent particles, moved to HSE06's gap, without excitons, local fields, phonons or spin–orbit coupling", "program": "dft", "known_error": "In our tests on 54 crystals with direct gaps over 1.2 eV, it missed the refractive index measured below the gap by 3% on average, while Abbe numbers were about a quarter too high, and absorption near the edge was often only half the measured."}, "notes": ["If p, d or f levels of Hg form a band edge, spin–orbit coupling mixes them, which can brighten a weak or forbidden transition, though not one that parity forbids, and can shrink the spread between polarisations.", "The remaining notes are on the crystal's structure and ground state.", "With spin–orbit coupling a gap in r²SCAN+rVV10 is usually too narrow, so it needn't be nearer the real one than the gap without."], "caution": "Some of these results are doubtful; see the notes after them.", "structure": {"cell": {"a": 10.042, "b": 4.947, "c": 12.344}, "sites": [["Hg", "2a", 0, 0, 0], ["Hg", "4c", 0.3251, 0, 0.0819], ["In", "2a", 0, 0, 0.668], ["In", "2b", 0.5, 0, 0.6817], ["In", "4c", 0.2378, 0, 0.4289], ["Cl", "2a", 0, 0, 0.289], ["Cl", "2b", 0.5, 0, 0.3378], ["Cl", "4c", 0.249, 0, 0.7946]], "relaxed_in": "r²SCAN+rVV10", "starting_structure": "a calculated one from the Alexandria database"}, "values": {"refractive_index_at_long_wavelengths": 3.15, "electronic_permittivity": 9.91, "refractive_index_at_589_nm": 3.91, "refractive_index_at_589_nm_by_polarisation": {"along a": 3.6, "along b": 4.76, "along c": 3.27}, "birefringence_at_long_wavelengths": 0.812, "birefringence_at_589_nm": 1.492, "abbe_number": null, "onset_of_direct_absorption_at_1_per_μm_eV": 1.26, "onset_above_band_gap_eV": 0.32, "onset_of_direct_absorption_at_10_per_μm_eV": 1.75, "direct_absorption_at_589_nm_per_μm": 22, "efficiency_of_an_ideal_solar_cell_0.5_μm_thick_by_direct_absorption_percent": 22.3}, "ground_state": {"method": "r²SCAN+rVV10", "program": "dft", "energy_above_hull_meV_per_atom": 55, "magnetic_order": "none"}, "notes_on_the_results": {"notes": ["Every transition is moved up by 0.14 eV, which makes the least direct gap 1.11 eV, as in HSE06. The band gap in HSE06 is 0.93 eV, and without phonons nothing is absorbed between the two.", "The transition across r²SCAN+rVV10's least direct gap, at Γ, is weak: its Kane energy 2|p|²/m is 0.74 eV, as a mean over polarisations (0.00 along a, 2.2 along b and 0.00 along c). The first transition at that point whose mean Kane energy is 1 eV or more lies 0.50 eV higher.", "Some polarisation reaches 1 per μm at 1.13 eV, and at 1.69 eV all of them do, a spread of 0.55 eV. By axis, it is first reached at 1.67 eV along a, 1.13 eV along b and 1.69 eV along c.", "Up to 8 eV, the mean ε₂, smoothed by 0.1 eV, has peaks of 14 at 2.7 eV and 11 at 3.4 eV.", "Light of 589 nm lies above the direct gap, so the index there is the real part of a complex one, which we haven't tested and which can change fast with the wavelength. The mean index rises by 0.0361 from 656 to 486 nm, for an Abbe number of 80.6, which doesn't count, since the crystal absorbs at or near those wavelengths.", "Sunlight (AM1.5G) offers 51.7 mA/cm² above the band gap of 0.93 eV, of which a film 500 nm thick on a mirror, with no reflection at its front, absorbs 38.0 by direct transitions. With only the radiative loss of a perfect absorber with that gap, a film's efficiency would be 22.3%.", "Spin–orbit coupling, which is left out, narrows the least direct gap by 0.09 eV, and may move the onsets by as much.", "The onsets share the error of HSE06's gap. In our tests on 27 semiconductors to which it gave under 1 eV, HSE06 missed the measured gap by 0.2 eV on average.", "The remaining notes are on the crystal's structure and ground state.", "At its size, the gap in r²SCAN+rVV10 is typically 20 to 40% too narrow, by our tests, and can be under half the real one."]}, "run_times": {"this_property": ["HSE06 single point with band energies (11 atoms, 81 k-points, bands at 9 k-points): 27 s on 16 vCPUs (AMD EPYC).", "r²SCAN+rVV10 single point with independent-particle optics (11 atoms, 120 k-points, 60-point k-mesh for the optics, 125 bands, k·p interpolation between the k-points): 2.4 min on 4 vCPUs (Intel Xeon).", "r²SCAN+rVV10 single point with independent-particle optics (11 atoms, 120 k-points, 1 k-point for the optics, 18 empty bands): 1.7 min on 4 vCPUs (Intel Xeon).", "Together these used 24 vCPU-minutes."]}}